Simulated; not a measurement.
{"formula": "Ti2TaCo3", "space_group": "P4/mmm", "property": "magnetic ground state among collinear orders", "method": {"name": "r²SCAN", "program": "dft", "known_error": "On metals of V to Ni other than oxides and halides in our tests, it told rightly whether a magnet has a net moment or is an antiferromagnet in 82 of 96, made strong magnets' net moments 14% too large on average, and gave moments to 13 of 22 that have no magnetic order. Its competing phases and elements may have used any of our builds. Put on one zero, their energies agreed within 0.13 meV per atom in nine of ten, but about one magnetic run in fifty ended in another state."}, "notes": ["The moments are spins alone, and a site's is that within a sphere whose radius is about 0.4 of its atom's shortest bond.", "A label such as Co1 counts that element's sites, in the structure's order.", "The values with spin–orbit coupling rest on a further run, with no atom moved and the spins started along c. All the others leave it out.", "The polarisation is averaged over about 0.1 eV.", "Moments that are too large can reverse the polarisation's sign, as they do in iron.", "r²SCAN puts the magnetic metals Cr, Fe and Co too low in energy beside many of their compounds, so one that has been made can seem unstable, most of all where that element is among its competing phases.", "In our tests r²SCAN made most magnetic metals' net moments too large, a few by over half. A weak moment can be several times too large, and even a large one may not be real."], "caution": "Some of these results are doubtful; see the notes after them.", "values": {"magnetic_order": "ferromagnetic", "kind_of_order_is_decided_in_this_method": true, "net_moment_μB_per_formula_unit": 3.71, "magnetisation_T": 0.53, "site_moments_μB": {"Ti": -0.23, "Ta": 0.17, "Co1": 1.39, "Co2": 1.55}, "spin_polarisation_at_fermi_level_percent": 70, "with_spin_orbit": {"sizes_of_spin_moments_μB": {"Ti": 0.23, "Ta": 0.17, "Co": {"from": 1.39, "to": 1.54}}, "net_spin_moment_μB_per_formula_unit": 3.69}, "without_it_on_the_same_k_points": {"sizes_of_spin_moments_μB": {"Ti": 0.24, "Ta": 0.17, "Co": {"from": 1.39, "to": 1.55}}, "net_spin_moment_μB_per_formula_unit": 3.69}, "list_of_orders": [{"order": "parallel spins", "energy_meV_per_magnetic_atom": 0}, {"order": "spins opposed in none of the Co1–Co2 pairs at 2.95 Å, 1/4 of the Co1–Co1 pairs at 3.01 Å and none of the Co2–Co2 pairs at 3.16 Å", "energy_meV_per_magnetic_atom": 33}, {"order": "spins opposed in none of the Co1–Co2 pairs at 2.95 Å, none of the Co1–Co1 pairs at 3.01 Å and all of the Co2–Co2 pairs at 3.16 Å", "energy_meV_per_magnetic_atom": 37}, {"order": "spins opposed in all of the Co1–Co2 pairs at 2.95 Å, none of the Co1–Co1 pairs at 3.01 Å and none of the Co2–Co2 pairs at 3.16 Å", "energy_meV_per_magnetic_atom": 50}]}, "structure": {"cell": {"a": 3.015, "c": 9.06}, "sites": [["Ti", "2g", 0, 0, 0.3364], ["Ta", "1a", 0, 0, 0], ["Co", "1d", 0.5, 0.5, 0.5], ["Co", "2h", 0.5, 0.5, 0.1742]], "relaxed_in": "r²SCAN", "starting_structure": "a calculated one from the Alexandria database"}, "ground_state": {"method": "r²SCAN", "program": "dft", "energy_above_hull_meV_per_atom": 6}, "notes_on_the_results": {"notes": ["By their coarse meshes of k-points, the list's energies can be several meV off.", "This is the lowest state found from 14 collinear starts. The list's distances and energies, per Co, are from rougher runs with fewer k-points, on the structure relaxed from parallel spins. With the two compared states relaxed and with the full k-points, the best other state of short period (spins opposed in all of the Co1–Co2 pairs at 2.95 Å, none of Co1–Co1 at 3.01 Å and none of Co2–Co2 at 3.16 Å) lies 46 meV per Co higher. An order that turns over less often, as with two layers up and two down, or unevenly, as with one spin in four, lies closer to parallel spins, at +27 meV per Co with the full k-points, but isn't counted as the best other state. At least one more order whose period is longer than the shortest in its direction lies closer too, and isn't counted either. The list leaves out further states, from +72 up."]}}